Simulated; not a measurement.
{"material": "amorphous SiO₂/largely crystalline HfO₂ with an oxide layer of 75% B and 25% Ce", "family": "dipole layers between amorphous silica and largely crystalline hafnia", "design": {"dopant": "B", "codopant": "Ce", "share": 25}, "added_cations_1e14_per_cm2": {"B": 5.44, "Ce": 1.81}, "method": "Learned potentials made this structure. NEP89 quenched the two films, and PET-MAD relaxed them, and then, with every mass set to 25 u, melted the middle of the stack at 5000 K, held it at 3200 K for 4.5 ps, cooled it to 1400 K in 9 ps and then to 100 K, and relaxed it. r²SCAN at 500 eV (PAW, Γ point, dipole correction) then relaxed it for up to 12 steps, towards 0.12 eV/Å. Atoms tagged 0 stayed where the potentials put them, and those tagged 2 moved as one body. The undoped stacks' and crystalline oxides' values were calculated beforehand in the DFT code, with the same PAW files. A threshold shift is the vacuum step of a blank, which is the same stack with a layer of HfO₂, less this stack's.", "check_against_measurements": "This method missed its check: for six elements, differences between mean shifts were 0.32 V off, where 0.25 was allowed and predicting no change gives 0.44. That supports a large change's direction, and not its size. The other quantities are unchecked. No measured shift was compared for B. No measured shift was compared for Ce.", "limits": "There is no silicon channel, gate metal or fixed charge, and the layer was put at the interface by hand. The potentials have no explicit long-range electrostatics. PET-MAD's energies favour large dipoles more than r²SCAN's do, so it probably exaggerates differences between layers. The slab's free faces can set its gap. The melt's height is fixed by an assumed volume for each oxide, which the added thickness mostly repeats.", "note": "This is one small glass. Its step scatters from glass to glass by 0.6 to 1.2 V, depending on the layer, so only the mean of many is a prediction. A state's shares are as the DFT code divides it among the atoms, and another division would give other shares.", "zero_of_the_shifts": "The blank only adds HfO₂ to HfO₂, which should shift nothing, yet its vacuum step lies 0.26 ± 0.05 V from that of the stack with no layer, for an unknown cause. So the zero of these shifts is unsure by about that much, and those from the blank were mostly more negative than the measured ones.", "threshold_shift_of_all_cells_V": {"mean": -0.508, "standard_error": 0.073, "cells": 122, "mean_from_the_stack_with_no_layer": -0.241}, "r2SCAN": {"vacuum_step_hafnia_less_silica_eV": -0.589, "slab_gap_eV": 1.02, "highest_filled_state_shares": {"Si": 0.0, "O": 0.95, "Hf": 0.05, "B": 0.0, "Ce": 0.0}, "lowest_empty_state_shares": {"Si": 0.0, "O": 0.03, "Hf": 0.0, "B": 0.0, "Ce": 0.96}, "threshold_shift_V": -0.373, "largest_force_left_eV_per_angstrom": 0.11, "dopants": {"B": {"effective_coordination_number": 2.96, "oxygen_bond_angstrom": 1.379, "share_of_its_oxygens_on_Si": 0.12, "share_of_its_oxygens_on_Hf": 0.82}, "Ce": {"effective_coordination_number": 3.73, "oxygen_bond_angstrom": 2.134, "share_of_its_oxygens_on_Si": 0.44, "share_of_its_oxygens_on_Hf": 0.67}}, "Si_O_Si_bridges": 45, "oxygens_on_one_Si": 6, "O_O_bonds": 0}, "structure_from_the_learned_potentials": {"cell_angstrom": [10.5, 10.5, 29.0], "elements": "Si O Si O O Si Si O Si O O O O Si O Si O O O O Si O Si O O Si Si Si O O O O Si O O Si O O O Si O O O Si O Si O O O O O O O Si Si O O O O O O O Si Si Si O Si O O Si O O Hf Hf Hf Hf Hf O O O Hf Hf O Hf Hf O O O O O O Hf O O O O O O Hf Hf O Hf O O O O O O Hf O O O Hf O Hf O Hf Hf O O O O O Hf O Hf O O O O O Hf Hf O Hf Hf O O O O O O O O O O O O B O Ce O B O O Ce O B B O B O O B O", "tags": "111100101001000000000101111000010101001010100010101100110001111111110011222122222111221121121212111112121112121222121121221212121221122121112122111111111111111111111", "positions_angstrom": [[7.118, 4.759, 9.242], [4.936, 2.361, 11.946], [1.127, 0.594, 12.002], [1.016, 9.826, 13.018], [0.617, 8.298, 5.884], [5.634, 7.336, 8.564], [5.325, 3.892, 11.429], [6.863, 6.361, 9.014], [0.76, 8.356, 13.68], [8.092, 10.269, 7.96], [0.619, 5.64, 6.02], [5.042, 8.051, 9.872], [3.835, 1.949, 5.394], [0.667, 4.243, 6.85], [4.625, 6.351, 7.738], [8.202, 0.136, 6.366], [4.425, 3.103, 7.635], [7.179, 9.641, 5.554], [0.771, 4.534, 8.448], [8.822, 2.155, 8.594], [4.677, 1.736, 8.473], [5.871, 3.915, 9.886], [8.435, 2.931, 7.227], [2.538, 8.822, 9.709], [6.472, 4.572, 12.362], [2.968, 5.997, 11.708], [3.867, 1.267, 11.326], [1.352, 7.004, 6.48], [7.817, 1.752, 6.243], [5.42, 7.312, 5.392], [9.778, 3.491, 6.527], [10.356, 8.84, 10.282], [3.579, 0.453, 6.036], [8.093, 2.661, 12.225], [2.006, 3.444, 6.417], [3.814, 8.685, 10.699], [9.753, 10.49, 5.885], [1.272, 7.04, 8.113], [5.924, 0.967, 15.203], [5.799, 8.831, 5.958], [4.239, 10.158, 11.312], [2.869, 7.014, 5.931], [2.546, 1.378, 12.311], [7.788, 0.97, 9.008], [6.238, 1.427, 8.797], [0.658, 9.84, 6.382], [8.245, 4.594, 10.431], [2.009, 0.063, 5.827], [10.088, 6.368, 10.14], [0.725, 9.852, 7.99], [8.139, 0.62, 10.542], [8.086, 0.172, 13.107], [3.978, 0.544, 7.614], [3.627, 3.347, 6.239], [9.898, 7.59, 11.224], [1.279, 0.394, 10.4], [5.976, 8.555, 7.551], [4.214, 4.76, 5.64], [7.401, 4.099, 7.75], [2.065, 5.839, 10.379], [8.538, 7.894, 12.031], [3.76, 1.789, 9.81], [8.028, 4.248, 12.018], [0.901, 5.939, 9.283], [8.653, 1.182, 11.99], [4.138, 4.934, 11.425], [1.092, 9.547, 9.525], [8.738, 5.65, 15.394], [4.566, 9.791, 5.476], [4.319, 6.324, 6.136], [10.257, 1.404, 12.179], [3.463, 7.56, 11.83], [6.849, 4.396, 22.076], [9.437, 2.643, 23.175], [4.186, 9.646, 23.167], [1.669, 1.639, 17.974], [9.439, 9.643, 23.172], [8.29, 0.897, 23.6], [5.44, 6.144, 21.592], [2.718, 6.145, 21.787], [1.603, 4.396, 22.078], [5.588, 6.018, 19.26], [6.282, 2.442, 17.853], [8.116, 2.77, 19.294], [9.436, 6.142, 23.174], [5.48, 4.399, 23.551], [7.815, 8.406, 16.798], [1.27, 4.369, 19.947], [0.23, 7.898, 23.541], [6.544, 3.846, 15.177], [3.743, 8.203, 16.161], [1.603, 7.897, 22.071], [9.039, 4.999, 13.045], [8.288, 4.396, 23.602], [4.324, 4.429, 19.301], [0.229, 4.392, 23.548], [1.622, 3.468, 16.892], [4.4, 5.918, 15.973], [6.551, 5.693, 15.726], [7.168, 9.249, 18.537], [3.783, 1.312, 18.962], [6.852, 7.891, 22.072], [0.452, 8.902, 17.464], [2.716, 2.648, 21.791], [6.839, 1.331, 20.0], [8.768, 10.281, 19.075], [3.384, 0.585, 16.89], [0.191, 2.638, 21.592], [5.152, 2.705, 19.527], [7.97, 6.142, 21.781], [1.207, 7.775, 19.96], [5.437, 2.654, 21.591], [6.853, 0.896, 22.073], [2.716, 9.647, 21.779], [9.669, 7.655, 16.801], [5.479, 0.898, 23.54], [4.044, 0.933, 15.018], [10.204, 4.027, 16.627], [8.29, 7.889, 23.6], [0.042, 5.863, 17.51], [7.965, 2.648, 21.786], [3.039, 7.9, 23.598], [6.542, 7.269, 14.419], [4.186, 2.648, 23.177], [9.227, 7.626, 18.968], [1.6, 0.896, 22.073], [2.007, 7.856, 14.605], [3.039, 0.894, 23.598], [9.455, 2.456, 15.402], [0.188, 9.647, 21.587], [5.48, 7.896, 23.544], [7.235, 2.242, 16.093], [0.06, 9.448, 19.359], [3.039, 4.399, 23.608], [4.188, 6.147, 23.177], [10.494, 6.224, 19.56], [5.439, 9.642, 21.584], [2.43, 5.478, 13.139], [3.38, 2.762, 14.685], [6.808, 4.181, 19.936], [0.195, 6.141, 21.594], [8.461, 3.462, 17.451], [0.23, 0.891, 23.546], [7.962, 9.643, 21.79], [10.466, 2.609, 18.87], [0.261, 4.778, 14.754], [6.599, 7.841, 19.827], [3.534, 9.663, 14.32], [3.123, 8.57, 15.004], [4.295, 7.026, 18.117], [2.655, 4.624, 15.012], [8.517, 0.55, 16.272], [9.659, 1.245, 16.08], [6.71, 5.826, 17.647], [0.526, 7.366, 12.417], [7.769, 8.787, 13.972], [1.312, 0.52, 19.597], [4.285, 0.418, 18.0], [9.499, 5.166, 14.323], [5.372, 10.153, 18.048], [0.124, 3.598, 19.846], [9.426, 4.337, 19.986], [0.393, 0.992, 16.645], [4.113, 7.044, 16.792], [9.974, 8.279, 14.723]]}, "structure_after_r2SCAN": {"cell_angstrom": [10.5, 10.5, 29.0], "elements": "Si O Si O O Si Si O Si O O O O Si O Si O O O O Si O Si O O Si Si Si O O O O Si O O Si O O O Si O O O Si O Si O O O O O O O Si Si O O O O O O O Si Si Si O Si O O Si O O Hf Hf Hf Hf Hf O O O Hf Hf O Hf Hf O O O O O O Hf O O O O O O Hf Hf O Hf O O O O O O Hf O O O Hf O Hf O Hf Hf O O O O O Hf O Hf O O O O O Hf Hf O Hf Hf O O O O O O O O O O O O B O Ce O B O O Ce O B B O B O O B O", "tags": "111100101001000000000101111000010101001010100010101100110001111111110011222122222111221121121212111112121112121222121121221212121221122121112122111111111111111111111", "positions_angstrom": [[7.07, 4.755, 9.214], [4.956, 2.341, 11.9], [1.11, 0.683, 11.938], [0.915, 9.932, 12.932], [0.617, 8.298, 5.884], [5.634, 7.336, 8.564], [5.272, 3.906, 11.399], [6.863, 6.361, 9.014], [0.65, 8.454, 13.562], [8.092, 10.269, 7.96], [0.619, 5.64, 6.02], [5.04, 8.045, 9.87], [3.835, 1.949, 5.394], [0.667, 4.243, 6.85], [4.625, 6.351, 7.738], [8.202, 0.136, 6.366], [4.425, 3.103, 7.635], [7.179, 9.641, 5.554], [0.771, 4.534, 8.448], [8.822, 2.155, 8.594], [4.677, 1.736, 8.473], [5.773, 3.969, 9.843], [8.435, 2.931, 7.227], [2.523, 8.822, 9.722], [6.44, 4.632, 12.252], [2.903, 6.002, 11.7], [3.892, 1.255, 11.269], [1.352, 7.004, 6.48], [7.817, 1.752, 6.243], [5.42, 7.312, 5.392], [9.778, 3.491, 6.527], [10.318, 8.901, 10.218], [3.579, 0.453, 6.036], [8.014, 2.673, 12.222], [2.006, 3.444, 6.417], [3.807, 8.669, 10.693], [9.753, 10.49, 5.885], [1.272, 7.04, 8.113], [5.725, 1.144, 14.75], [5.799, 8.831, 5.958], [4.27, 10.157, 11.259], [2.869, 7.014, 5.931], [2.596, 1.364, 12.317], [7.788, 0.97, 9.008], [6.238, 1.427, 8.797], [0.658, 9.84, 6.382], [8.223, 4.525, 10.345], [2.009, 0.063, 5.827], [10.045, 6.388, 10.057], [0.725, 9.852, 7.99], [8.145, 0.637, 10.539], [8.234, 0.189, 13.08], [3.978, 0.544, 7.614], [3.627, 3.347, 6.239], [9.832, 7.626, 11.108], [1.322, 0.442, 10.358], [5.976, 8.555, 7.551], [4.214, 4.76, 5.64], [7.401, 4.099, 7.75], [2.053, 5.861, 10.346], [8.43, 7.883, 11.836], [3.729, 1.807, 9.782], [7.986, 4.249, 11.933], [0.885, 5.942, 9.261], [8.685, 1.242, 11.963], [4.019, 4.855, 11.524], [1.096, 9.573, 9.518], [8.57, 6.024, 15.034], [4.566, 9.791, 5.476], [4.319, 6.324, 6.136], [10.288, 1.578, 12.05], [3.466, 7.541, 11.817], [6.732, 4.361, 21.698], [9.32, 2.607, 22.796], [4.069, 9.61, 22.789], [1.583, 1.531, 17.629], [9.322, 9.607, 22.794], [8.173, 0.861, 23.222], [5.323, 6.108, 21.213], [2.602, 6.11, 21.409], [1.486, 4.36, 21.7], [5.464, 6.035, 18.952], [6.032, 2.484, 17.452], [7.989, 2.752, 18.985], [9.319, 6.106, 22.796], [5.363, 4.363, 23.172], [7.638, 8.396, 16.477], [1.165, 4.302, 19.58], [0.113, 7.862, 23.162], [6.551, 4.0, 14.873], [3.687, 8.313, 15.938], [1.486, 7.861, 21.692], [9.014, 5.061, 12.863], [8.172, 4.36, 23.224], [4.18, 4.448, 18.935], [0.112, 4.356, 23.17], [1.58, 3.382, 16.66], [4.28, 6.025, 15.722], [6.428, 5.824, 15.436], [7.009, 9.332, 18.191], [3.643, 1.303, 18.542], [6.735, 7.855, 21.694], [0.326, 8.837, 17.12], [2.599, 2.612, 21.412], [6.711, 1.28, 19.581], [8.676, 10.203, 18.766], [3.28, 0.69, 16.418], [0.074, 2.602, 21.214], [4.988, 2.723, 19.152], [7.853, 6.106, 21.402], [1.134, 7.722, 19.587], [5.32, 2.618, 21.213], [6.736, 0.86, 21.694], [2.599, 9.611, 21.401], [9.478, 7.579, 16.54], [5.362, 0.862, 23.161], [3.863, 1.104, 14.525], [10.112, 3.83, 16.468], [8.173, 7.853, 23.222], [-0.096, 5.744, 17.163], [7.848, 2.612, 21.408], [2.922, 7.864, 23.219], [6.249, 7.391, 14.112], [4.069, 2.612, 22.799], [9.148, 7.531, 18.635], [1.483, 0.86, 21.695], [1.903, 7.963, 14.47], [2.922, 0.859, 23.22], [9.275, 2.425, 15.125], [0.071, 9.611, 21.208], [5.363, 7.861, 23.165], [7.042, 2.306, 15.762], [-0.042, 9.38, 19.007], [2.922, 4.364, 23.229], [4.071, 6.111, 22.798], [10.452, 6.158, 19.199], [5.322, 9.606, 21.206], [2.212, 5.556, 13.078], [3.299, 3.029, 14.475], [6.666, 4.157, 19.569], [0.078, 6.106, 21.215], [8.283, 3.487, 17.168], [0.113, 0.855, 23.168], [7.845, 9.608, 21.412], [10.345, 2.584, 18.487], [0.055, 4.802, 14.672], [6.488, 7.868, 19.445], [3.463, 9.72, 14.056], [3.05, 8.671, 14.793], [4.13, 7.068, 17.883], [2.476, 4.781, 14.982], [8.268, 0.61, 16.139], [9.439, 1.219, 15.838], [6.592, 5.862, 17.35], [0.454, 7.459, 12.3], [7.642, 8.758, 13.745], [1.194, 0.488, 19.263], [4.171, 0.478, 17.529], [9.379, 5.307, 14.157], [5.242, 10.201, 17.579], [0.006, 3.53, 19.531], [9.319, 4.283, 19.668], [0.201, 0.966, 16.338], [4.007, 7.146, 16.559], [9.836, 8.387, 14.517]]}, "run_times": ["melt and quench of 2 cells with the learned potential PET-MAD, 64 runs (165 atoms): 2,127 to 4,550 s each on 4 vCPUs (AMD EPYC, Intel Xeon).", "r²SCAN relaxation, 126 runs (165 atoms): 375 to 9,217 s each on 16 vCPUs (AMD EPYC, Intel Xeon).", "HSE06 single point, 3 runs (165 atoms): 893 to 955 s each on 16 vCPUs (Intel Xeon).", "r²SCAN relaxation, with no result as it passed its time limit: 21,604 s on 16 vCPUs (Intel Xeon)."]}